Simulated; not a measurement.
{"formula": "PdPb2", "space_group": "I4/mcm", "property": "relaxed structure and ground state", "method": {"name": "r²SCAN+D4", "program": "dft", "in_general": "The crystal is relaxed with density functional theory in a plane-wave PAW code, using r²SCAN+D4, with spin. That is r²SCAN, a meta-GGA functional, with the D4 correction for dispersion forces. DFT starts from a learned potential's guess (PET-MAD or PET-OMat) where that lies near the starting structure, and from the starting structure too where the guess goes far. A few collinear magnetic orders are tried wherever a moment survives, and the relaxation keeps the starting symmetry unless such an order lowers it. All this is at 0 K, for perfectly ordered crystals, without zero-point energy, spin–orbit coupling or a Hubbard U. D4 adds an attraction between pairs of atoms, whose strength goes by their elements, their numbers of neighbours and their estimated charges, and a term for triples. For many elements the pairs' strength can change abruptly with the number of neighbours, which put steps of up to 40 meV per atom in the energies of their measured crystals as we scaled the cells. Such steps turned up with Be, Na, Mg, K, Ca, Cr, Mn, Fe, Co, Ni, Rb, Sr, Tc, Ru, Pd, In, Sn, Cs, Ba, Eu, Re, Os, Tl and Pb, though seldom with some of them. Smaller ones, of up to about 7 meV per atom, also turned up with some of the other elements, most often Mo and W."}, "notes": ["The dispersion term of r²SCAN+D4 can change abruptly with an atom's number of neighbours. As we scaled measured crystals' cells, this put steps of up to 23 meV per atom in the energies of some with Pd, and of up to 13 meV per atom in the energies of some with Pb. We didn't check this crystal or its elements' references for such a step. One could make its cell and energy wrong."], "structure": {"cell": {"a": 6.902, "c": 5.88}, "sites": [["Pd", "4a", 0, 0, 0.25], ["Pb", "8h", 0.1633, 0.6633, 0]], "relaxed_in": "r²SCAN+D4", "starting_structure": "a measured one from the Crystallography Open Database", "before_relaxation": {"space_group": "I4/mcm", "cell": {"a": 6.865, "c": 5.844}, "sites": [["Pd", "4a", 0, 0, 0.25], ["Pb", "8h", 0.1636, 0.6636, 0]]}}, "values": {"volume_Å3_per_atom": 23.34, "density_g_per_cm3": 12.35, "formation_energy_eV_per_atom": -0.222, "band_gap_eV": 0.0, "magnetic_order": "none"}, "measured": ["Measured at an unlisted temperature: a = 6.865 Å and c = 5.844 Å (Havinga et al., Journal of the Less-Common Metals 27, 169, 1972; COD 1524520). The relaxed volume is 1.7% larger. In the measured cell, the relaxed fractional coordinates put every atom within 0.01 Å of its measured place."], "notes_on_the_results": {"notes": ["Relaxed PdPb₂: space group I4/mcm, 6 atoms in the primitive cell, 23.34 Å³ per atom, 12.35 g/cm³", "Neighbours: Pd has 2 Pd at 2.94 Å and 8 Pb at 2.97 Å. Pb has 4 Pd at 2.97 Å and 11 Pb at 3.19 to 3.70 Å.", "Formation energy: −0.222 eV per atom, from fcc Pd (space group Fm-3m, ferromagnetic in r²SCAN+D4, unlike the real metal; the moments lower it by about 10 meV per atom) and fcc Pb (space group Fm-3m).", "Magnetism: no moments. No lower state came from starting with parallel or opposed spins.", "Band gap (r²SCAN+D4): none, so it is a metal. The density of states at the Fermi level, averaged over about 0.1 eV, is 0.49 per eV per atom."]}, "run_times": {"this_calculation": ["r²SCAN+D4 single point, 10 runs: from 4 s (6 atoms, 6×6×6 k-mesh, light settings) to 26 s (12 atoms, 108 k-points, spin-polarised, light settings) on 4 vCPUs, summing to 2.0 min.", "r²SCAN+D4 single point (12 atoms, 108 k-points, spin-polarised, light settings): 13 s on 16 vCPUs (Intel Xeon).", "r²SCAN+D4 relaxation (6 atoms, 256 k-points, 5 steps): 24 s on 4 vCPUs (Intel Xeon).", "r²SCAN+D4 single point with band energies (6 atoms, 7×7×7 k-mesh, bands at 150 k-points): 9 s on 4 vCPUs (AMD EPYC).", "Together these used 14 vCPU-minutes."]}}